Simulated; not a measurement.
{"formula": "C22H26CdN4O6", "space_group": "C2", "property": "Bader charges", "method": {"name": "r²SCAN+rVV10, with Bader's analysis of the density", "program": "our DFT code", "known_error": "In our tests on over 100 crystals, our DFT code's and VASP's mean charges of an element differed by 0.01 e in the median, and by about 0.3 e at most, in perchlorates, where our DFT code's match a calculation with all the electrons."}, "notes": ["Sites are numbered by element in the order of the structure's list, and are given only where an element's atoms differ by 0.05 e or more.", "A Bader charge is not an oxidation state: in a salt it's usually smaller, and in an alloy it also counts how the atoms share the space.", "Our own script averages the atoms' charges, and gives any maximum of the density on a bond between two like atoms of a non-metal or metalloid to those atoms.", "The remaining notes are on the crystal's structure and ground state.", "The gap in r²SCAN+rVV10 is typically 20 to 30% too narrow, by our tests."], "caution": "The crystal's structure or ground state is in some doubt; see the notes after the results.", "values": {"mean_charges_e": {"N": -1.22, "H": 0.15, "Cd": 1.3, "C": 0.33, "O": -1.26}, "charges_of_unlike_sites_e": {"N1": -1.13, "N2": -1.31, "H1": 0.08, "H2": 0.45, "H3": 0.08, "H4": 0.4, "H5": 0.5, "H6": 0.05, "H7": 0.04, "H8": 0.08, "H9": 0.02, "H10": 0.04, "H11": 0.03, "H12": 0.07, "H13": 0.03, "C1": 0.32, "C2": 1.5, "C3": 1.71, "C4": 0.4, "C5": 0.02, "C6": -0.05, "C7": -0.02, "C8": -0.07, "C9": -0.06, "C10": -0.04, "C11": -0.05}, "mean_basin_volumes_Å3": {"N": 13.4, "H": 5.7, "Cd": 16.0, "C": 9.1, "O": 16.3}}, "structure": {"cell": {"a": 27.44, "b": 5.269, "c": 7.535, "beta": 100.31}, "sites": [["N", "4c", 0.0515, 0, 0.9009], ["N", "4c", 0.0911, 0.245, 0.5178], ["H", "4c", -0.0008, 0.1162, 0.6818], ["H", "4c", 0.0518, 0.1585, 0.9793], ["H", "4c", 0.043, 0.8926, 0.6306], ["H", "4c", 0.086, 0.9231, 0.9283], ["H", "4c", 0.0851, 0.0779, 0.4477], ["H", "4c", 0.1257, 0.5955, 0.5324], ["H", "4c", 0.1418, 0.1877, 0.2605], ["H", "4c", 0.1284, 0.4395, 0.9885], ["H", "4c", 0.184, 0.2791, 0.4547], ["H", "4c", 0.157, 0.7757, 0.8064], ["H", "4c", 0.2278, 0.7051, 0.4561], ["H", "4c", 0.2219, 0.0803, -0.0521], ["H", "4c", 0.2576, 0.0402, 0.2705], ["Cd", "2a", 0, 0.7155, 0], ["C", "4c", 0.0382, 0.062, 0.7086], ["C", "4c", 0.0669, 0.2862, 0.6557], ["C", "4c", 0.0729, 0.5742, 0.2876], ["C", "4c", 0.1126, 0.4516, 0.431], ["C", "4c", 0.1555, 0.3499, 0.3456], ["C", "4c", 0.1568, 0.5697, 0.0515], ["C", "4c", 0.176, 0.5474, 0.2353], ["C", "4c", 0.1729, 0.7611, 0.9487], ["C", "4c", 0.2125, 0.7191, 0.3131], ["C", "4c", 0.209, 0.9318, 0.0274], ["C", "4c", 0.229, 0.9086, 0.2098], ["O", "4c", 0.0484, 0.4272, 0.1708], ["O", "4c", 0.0664, 0.8088, 0.2896], ["O", "4c", 0.0673, 0.491, 0.7357]], "relaxed_in": "r²SCAN+rVV10", "starting_structure": "a measured one from the Crystallography Open Database"}, "ground_state": {"method": "r²SCAN+rVV10", "program": "our DFT code", "energy_above_hull_meV_per_atom": 134, "magnetic_order": "none"}, "notes_on_the_results": {"notes": ["The basins leave out 4% of the cell, where the density is under 0.001 electrons per bohr³.", "The remaining notes are on the crystal's structure and ground state.", "The crystal's relaxation moved far from the starting structure.", "Its volume ends 7% smaller than in the measured structure from which it began. The calculation leaves out thermal and zero-point expansion."]}, "run_times": {"this_property": ["Our DFT code, r²SCAN+rVV10 single point with Bader charges (59 atoms, 80 k-points): 55 s on 16 vCPUs (AMD EPYC)."]}}